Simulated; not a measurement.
{"formula": "HfZr3Ir2", "space_group": "Pmc2_1", "property": "plasma frequency and Fermi velocity", "method": {"name": "r²SCAN", "program": "The DFT code and BoltzTraP2 26.3.1", "known_error": "In our tests on 28 metals, its plasma frequencies missed the measured ones by 13% in the median and were mostly too high, most of all in the magnets Fe and FeSn, at 1.7 and 2.6 times the measured."}, "notes": ["BoltzTraP2 interpolated the bands from 380 irreducible k-points. The sums over the Fermi surface are at 300 K, without spin–orbit coupling. The plasma frequency is Drude's, unscreened. All electrons are taken to have one mean free path λ, which isn't calculated. Correlations that make electrons heavier are left out."], "structure": {"cell": {"a": 4.503, "b": 8.203, "c": 6.622}, "sites": [["Hf", "2a", 0, 0.0762, 0], ["Zr", "2a", 0, 0.3347, 0.3562], ["Zr", "2b", 0.5, 0.164, 0.6575], ["Zr", "2b", 0.5, 0.4218, 0.0141], ["Ir", "2a", 0, 0.3347, 0.7632], ["Ir", "2b", 0.5, 0.1614, 0.2503]], "relaxed_in": "r²SCAN", "starting_structure": "a calculated one from the Alexandria database"}, "values": {"plasma_frequency_eV": 3.09, "rms_fermi_velocity_1e5_m_per_s": 3.15, "resistivity_times_mean_free_path_1e-16_ohm_m2": 18.7, "lowest_plasma_frequency_eV": 2.64, "highest_plasma_frequency_eV": 3.35, "resistivity_times_mean_free_path_along_best_axis_1e-16_ohm_m2": 16.1, "resistivity_times_mean_free_path_along_worst_axis_1e-16_ohm_m2": 23.9}, "ground_state": {"method": "r²SCAN", "program": "dft", "energy_above_hull_meV_per_atom": 24, "magnetic_order": "none"}, "notes_on_the_results": {"notes": ["The plasma frequency is 3.35 eV along c, 3.24 along a and 2.64 along b, with a root mean square of 3.09. On their own k-mesh, these sums have 0.75 states per eV and atom at the Fermi level.", "The resistivity times λ is 16.1 × 10⁻¹⁶ Ω m² along a, 17.6 along c and 23.9 along b, with a harmonic mean of 18.7."]}, "run_times": {"this_property": ["r²SCAN single point with band energies, 5 runs (12 atoms, 200 k-points): from 18 s (bands at 60 k-points) to 57 s (bands at 320 k-points) on 16 vCPUs, summing to 2.9 min.", "BoltzTraP2, band interpolation and Boltzmann transport, 3 runs (12 atoms, 9 bands): from 4 s (156 irreducible k-points) to 5 s (380 irreducible k-points) on 4 vCPUs (AMD EPYC), summing to 14 s.", "Together these used 48 vCPU-minutes."]}}